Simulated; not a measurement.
{"formula": "Mg3ZnO4", "space_group": "Cm", "property": "lattice thermal conductivity", "of": {"temperature_K": 600}, "method": {"name": "the phonons' Boltzmann equation with three-phonon, four-phonon and isotope scattering, and wave-like tunnelling between branches, on forces from r²SCAN", "program": "The DFT code, phono3py 4.13 and FourPhonon 1.3, with our own scripts for the force constants", "known_error": "In our test of r²SCAN near 300 K on 44 crystals that are bonded in three dimensions, it lay typically 13% above single crystals' measured values and 50% above polycrystals', and one in ten was off by a factor of 2."}, "notes": ["The conductivity is the ordered model's. Scattering by disorder is left out, so the disordered alloy's may be several times lower, above all where it mixes unlike masses.", "The conductivity is a mean over directions, for the perfect lattice as it is at 0 K, whether or not that survives to this temperature.", "The force constants were fitted to the forces in 178 randomly displaced supercells, with Born charges found by perturbation theory with r²SCAN.", "The strongest bonds set the cubic forces' share, which says little of a loosely held atom.", "The carriers' medians are weighted by the heat that each mode carries, and that of the free path needn't be the product of the other two. These medians follow whichever modes still carry the heat, so more scattering can raise them.", "Branches are counted from the lowest at each wavevector.", "The phonons' mesh has 1,350 wavevectors, and a listed mode's share of the heat is that of all its equivalent wavevectors together. The modes nearest Γ also stand for the longer waves that the mesh misses, so their shares, and those of the lowest frequencies, depend on the mesh.", "Tunnelling between branches is in the conductivity, and is left out of the shares of the heat and of the medians. Tunnelling isn't calculated again for any figure in grains, with one isotope or without four-phonon scattering.", "The grains' walls are taken to scatter every phonon.", "Wavevectors q are in the reciprocal axes of the conventional cell.", "The remaining notes are on the crystal's structure and ground state.", "The gap in r²SCAN is typically 20 to 30% too narrow, by our tests."], "caution": "The crystal's structure or ground state is in some doubt; see the notes after the results.", "structure": {"cell": {"a": 11.656, "b": 3.274, "c": 5.655, "beta": 119}, "sites": [["Mg", "2a", 0, 0, 0], ["Mg", "2a", 0.2488, 0, 0.915], ["Mg", "2a", 0.498, 0, 0.5028], ["Zn", "2a", 0.7461, 0, 0.4172], ["O", "2a", 0.0554, 0, 0.723], ["O", "2a", 0.3032, 0, 0.3046], ["O", "2a", 0.5503, 0, 0.2197], ["O", "2a", 0.8053, 0, 0.8086]], "relaxed_in": "r²SCAN", "starting_structure": "an ordered model of a disordered alloy, made by putting other elements into a structure from the Materials Project or the Crystallography Open Database and relaxing it with the learned potential PET-OMat"}, "values": {"conductivity_W_per_m_K": 16, "conductivity_by_axis_W_per_m_K": {"a": 15, "b": 19, "c": 14}, "isotopically_pure_conductivity_W_per_m_K": 16, "conductivity_in_100_nm_grains_W_per_m_K": 11, "lattice_thermal_diffusivity_mm2_per_s": 4.9, "isochoric_heat_capacity_MJ_per_m3_K": 3.24, "heat_carriers": {"median_free_path_nm": 21, "median_speed_km_per_s": 3.6, "median_lifetime_ps": 6.6, "percent_of_heat_capacity_that_carries_half_the_heat": 2.5}, "frequency_below_which_heat_is_carried_cm-1": {"50%": 104, "90%": 295}, "percent_of_heat_by_frequency_cm-1": {"0 to 50": 15, "50 to 100": 34, "100 to 150": 13, "150 to 200": 11, "200 to 250": 12, "250 to 300": 7, "300 to 350": 2, "350 to 400": 2, "400 to 450": 1, "over 450": 4}, "percent_of_heat_by_branch": {"1": 20, "2": 24, "3": 17, "4": 4, "5": 5, "6": 6, "7 to 24": 25}, "modes_that_carry_the_most_heat": [{"branch": 3, "at": "q = (0, 1/15, 0)", "equivalent_wavevectors": 2, "frequency_cm-1": 51, "speed_km_per_s": 7.2, "lifetime_ps": 43, "percent_of_heat": 1.9}, {"branch": 3, "at": "q = (1/5, 1/15, 0)", "equivalent_wavevectors": 4, "frequency_cm-1": 69, "speed_km_per_s": 7.0, "lifetime_ps": 24, "percent_of_heat": 1.6}, {"branch": 3, "at": "q = (1/5, 0, −1/9)", "equivalent_wavevectors": 2, "frequency_cm-1": 54, "speed_km_per_s": 7.4, "lifetime_ps": 35, "percent_of_heat": 1.5}, {"branch": 3, "at": "q = (0, 0, 1/9)", "equivalent_wavevectors": 2, "frequency_cm-1": 56, "speed_km_per_s": 7.4, "lifetime_ps": 34, "percent_of_heat": 1.5}, {"branch": 3, "at": "q = (1/5, 1/15, −1/9)", "equivalent_wavevectors": 4, "frequency_cm-1": 73, "speed_km_per_s": 7.0, "lifetime_ps": 20, "percent_of_heat": 1.4}, {"branch": 2, "at": "q = (1/5, 0, 0)", "equivalent_wavevectors": 2, "frequency_cm-1": 25, "speed_km_per_s": 3.8, "lifetime_ps": 120, "percent_of_heat": 1.2}, {"branch": 3, "at": "q = (0, 1/15, 1/9)", "equivalent_wavevectors": 4, "frequency_cm-1": 75, "speed_km_per_s": 7.0, "lifetime_ps": 19, "percent_of_heat": 1.2}, {"branch": 2, "at": "q = (0, 1/15, 0)", "equivalent_wavevectors": 2, "frequency_cm-1": 27, "speed_km_per_s": 4.0, "lifetime_ps": 87, "percent_of_heat": 1.2}], "heat_capacity_weighted_anharmonic_linewidth_percent_of_frequency": 1.6, "cubic_forces_at_classical_thermal_displacements_percent_of_harmonic": 26, "four_phonon_percent_of_heat_carrying_phonons_scattering": 11, "tunnelling_percent_of_conductivity": 3}, "ground_state": {"method": "r²SCAN", "program": "dft", "energy_above_hull_meV_per_atom": 82, "magnetic_order": "none"}, "notes_on_the_results": {"notes": ["The conductivity would be 13% higher without four-phonon scattering, and 4% lower in the relaxation-time approximation.", "Our own correction for the longest sound waves, which phono3py's mesh samples poorly, gives 9% of the conductivity.", "A separate calculation of its harmonic spectrum, by frozen waves, found no imaginary mode at its own wavevectors.", "The remaining notes are on the crystal's structure and ground state.", "Another structure of this formula, one from the Materials Project in space group Pm-3m, lies 60 meV per atom below the crystal."]}, "run_times": {"this_property": ["Drawing of randomly displaced supercells: 1 s on 4 vCPUs (Intel Xeon).", "r²SCAN single point, 182 runs: from 4 s (24 atoms, 2×2×2 k-mesh) to 27 s (40 atoms, 12 k-points) on 4 vCPUs, summing to 34 min.", "r²SCAN DFPT permittivity and Born charges with their ground state (8 atoms, 96 k-points, further k-points of its own for the field's response): 8 s on 16 vCPUs (AMD EPYC).", "phono3py and FourPhonon, phonon Boltzmann transport with three-phonon scattering and randomly sampled four-phonon processes, after a fit of force constants to given forces (8 atoms, 1,350 three-phonon q-points): 6.0 min on 16 vCPUs (Intel Xeon).", "Together these used 3.9 vCPU-hours."]}}